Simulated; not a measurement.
{"formula": "LaBi2", "space_group": "Cmcm", "property": "relaxed structure and formation energy", "method": {"name": "r²SCAN+rVV10", "program": "dft"}, "notes": ["A learned potential took the relaxation's first steps, and DFT finished it. No distortion of lower symmetry was looked for, except any that an order of spins or orbitals brings, so the crystal may be unstable against one.", "The values with spin–orbit coupling rest on a further run, with no atom moved. All the others leave it out.", "The hull is built from a list of measured and predicted phases of these elements, in the same method. Most of those were relaxed by a learned potential and then loosely by DFT, which in a few left the potential's cell as it was.", "Without spin–orbit coupling, which lowers free atoms of Tl, Pb, Bi and Po, the cohesive energy is too high.", "The states at the Fermi level are averaged over about 0.1 eV.", "A label such as Bi1 counts that element's sites, in the structure's order.", "The formation energy is relative to double hcp La and rhombohedral Bi."], "structure": {"cell": {"a": 4.639, "b": 17.792, "c": 4.631}, "sites": [["La", "4c", 0, 0.1037, 0.25], ["Bi", "4c", 0, 0.432, 0.25], ["Bi", "4c", 0, 0.7503, 0.25]], "relaxed_in": "r²SCAN+rVV10", "before_relaxation": {"source": "a calculated one, made by putting other elements into a structure from the Materials Project or the Crystallography Open Database and relaxing it with the learned potential PET-OMat", "space_group": "Cmcm", "cell": {"a": 4.703, "b": 17.855, "c": 4.652}, "sites": [["La", "4c", 0, 0.1016, 0.25], ["Bi", "4c", 0, 0.432, 0.25], ["Bi", "4c", 0, 0.7502, 0.25]]}}, "values": {"formation_energy_eV_per_atom": -0.876, "energy_above_hull_meV_per_atom": 11, "cohesive_energy_eV_per_atom": 3.98, "band_gap_eV": 0.0, "states_at_fermi_level_per_eV_per_atom": 0.43, "unenhanced_sommerfeld_coefficient_mJ_per_K2_per_mol_of_atoms": 1.02, "density_g_per_cm3": 9.68, "volume_Å3_per_atom": 31.85, "magnetic_order": "none", "formation_energy_with_spin_orbit_eV_per_atom": -0.883, "band_gap_with_spin_orbit_eV": 0.0, "states_at_fermi_level_with_spin_orbit_per_eV_per_atom": 0.43, "dimensions_of_bonding": 3, "is_polar": false, "nearest_neighbours_Å": {"Bi–Bi": 3.28, "La–Bi": 3.34}, "neighbours": {"La": "10 Bi at 3.34 to 3.84 Å", "Bi1": "6 La (4 at 3.34 and 2 at 3.84 Å) and 2 Bi at 3.35 Å", "Bi2": "4 Bi at 3.28 Å and 4 La (2 at 3.48 and 2 at 3.49 Å)"}, "lowest_mixture_of_other_formulas": [{"formula": "LaBi", "space_group": "Fm-3m", "share_of_atoms": 0.667, "formation_energy_eV_per_atom": -1.305, "structure_is_from": "the Materials Project"}, {"formula": "Bi", "share_of_atoms": 0.333}], "energy_above_that_mixture_meV_per_atom": -6}, "notes_on_the_results": {"notes": ["The crystal lies 11 meV per atom above another structure of this formula, one from our own calculations in space group C2/m. That structure has a formation energy of −0.887 eV per atom and 32.0 Å³ per atom, and is listed with 6 atoms in its primitive cell. On its own mesh of k-points, that structure's gap is zero in r²SCAN+rVV10.", "The relaxed crystal is itself among the listed phases, one from Alexandria.", "No lower state came from starting with parallel spins."], "on_the_method": {"known_error": "On compounds with a large volume per atom in our tests, it missed measured formation enthalpies by 0.06 eV per atom and volumes by 1.7% on average. Its competing phases and elements may have used any of our builds. Put on one zero, their energies agreed within 0.13 meV per atom in nine of ten, but about one magnetic run in fifty ended in another state."}}, "run_times": {"relaxation_and_ground_state": ["The learned potential PET-MAD, first guess at the structure, which DFT may not use (6 atoms): 14 s on 4 vCPUs (AMD EPYC).", "r²SCAN+rVV10 single point, 5 runs (6 atoms): from 10 s (160 k-points, light settings) to 17 s (448 k-points) on 4 vCPUs (AMD EPYC), summing to 69 s.", "r²SCAN+rVV10 relaxation, 2 runs (6 atoms): 11 s (216 k-points, 7 steps) and 12 s (448 k-points, 5 steps) on 16 vCPUs (AMD EPYC).", "r²SCAN+rVV10 single point with band energies (6 atoms, 280 k-points, bands at 214 k-points): 9 s on 16 vCPUs (AMD EPYC).", "r²SCAN+rVV10 single point with density of states (6 atoms, 100 k-points, 800-point k-mesh for the density of states): 8 s on 16 vCPUs (AMD EPYC).", "r²SCAN+rVV10+SOC single point with density of states (6 atoms, 100 k-points, 800-point k-mesh for the density of states): 21 s on 16 vCPUs (AMD EPYC).", "Together these used 22 vCPU-minutes."]}}